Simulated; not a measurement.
{"formula": "SrPdAu4", "space_group": "F-43m", "property": "band gap", "method": {"name": "HSE06, without phonons or spin–orbit coupling", "program": "dft", "known_error": "In our tests HSE06 closed several narrow gaps, of up to 0.3 eV, and an optical one of 0.75 eV. A zero can also be false where the real crystal has a lower symmetry."}, "values": {"band_gap_eV": 0.0, "band_gap_with_spin_orbit_eV": null}, "structure": {"cell": {"a": 7.837}, "sites": [["Sr", "4a", 0, 0, 0], ["Pd", "4c", 0.25, 0.25, 0.25], ["Au", "16e", 0.6244, 0.6244, 0.6244]], "relaxed_in": "r²SCAN", "starting_structure": "a calculated one from the Alexandria database"}, "ground_state": {"method": "r²SCAN", "program": "dft", "energy_above_hull_meV_per_atom": 98, "band_gap_eV": 0.0, "band_gap_with_spin_orbit_eV": 0.0, "magnetic_order": "none"}, "notes_on_the_results": {"notes": ["HSE06 with spin–orbit coupling wasn't run, since so plain a metal would have no gap with it either.", "The remaining notes are on the crystal's structure and ground state.", "The crystal lies 98 meV per atom above another structure of this formula, one built by analogy with a form of EuPdCu₄, in space group P-6m2."]}, "run_times": {"this_property": ["HSE06 single point with band energies (6 atoms, 5×5×5 k-mesh, bands at 2 k-points): 14 s on 16 vCPUs (AMD EPYC)."]}}